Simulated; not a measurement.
{"material": "TaSi2", "space_group": "P6_222 (180)", "method": "Plane-wave PAW DFT in our DFT code, on a perfect, fully ordered crystal, which may really be disordered, or stable only at another pressure or temperature. The main method, r²SCAN, relaxed it at 0 K within its space group, and searched its primitive cell for a lower electronic or magnetic state. Its Fermi surface is in r²SCAN, PBEsol, LAK (the meta-GGA of Lebeda, Aschebrock and Kümmel), HSE06 and r²SCAN with spin–orbit coupling, all from that structure and any moments, with no further search. Spin–orbit coupling is left out unless it's named. The interpolated bands were cut into sheets at a row of energies, for a thermal mean at 295 K, and Chambers's formula was summed over the electrons' semiclassical orbits on them, without magnetic breakdown. Except in any section on phonons, the scattering isn't calculated. Every state is assumed to have either the same mean free path λ or the same relaxation time, whose size then cancels from the weak-field Hall coefficient.", "definitions": "The Hall tensor R is that of E = (R B) × J, and is negative for electrons. Its mean is a third of its trace. The Hall density is 1/|eR|, from that mean, and counts the carriers only for a single round pocket. ρλ is the resistivity times an equal path, and its mean is that of the mean conductivity. The Hall mobility is the size of the mean R over the mean resistivity, so in an anisotropic metal it mixes directions. It's left out where the anisotropy is extreme, or puts it above the mobility for every choice of axes. The ballistic conductance is per area of the named plane. x lies along a, y in the plane of a and b, and z at right angles to both.", "tests": "Our tests, as shares of a Hall tensor's largest component (or of 0.5e-10 m³/C, if that is more), for assumed scattering: in the main method, finer meshes and sheets moved about 4,000 metals' tensors at 0 K by a median 0.3%, about one in 100 by over 10%, and the worst by 56%. Our own sum over the triangles stands in for the orbits where the usual sheets failed, where ρλ differs over tenfold between directions, or where the tensors at 0 and 295 K lie very far apart. In PBEsol, VASP with BoltzTraP2 repeated 131 cells of up to 8 atoms within a median 2.5% for equal paths and 5% for equal times, though a tenth were over about 20% off, and the worst 73%. The finer settings moved the mean transverse magnetoresistance at 100 T nm by a median 0.3% of itself and up to 20%, where it's over 0.001%. HSE06's k-mesh is twice as coarse as the others', and neither it nor the phonons' meshes were tested.", "lab_check": "Our Hall coefficients missed their lab check, which was fixed beforehand for equal paths. In 15 nonmagnetic compounds at room temperature, two of them silicides and none an aluminide, the main method's differed from the measured ones by a median 59%, with one sign wrong, and 5 of 14 elements' signs were wrong too. For equal times the compounds' differed by 57%, with no sign wrong. With the phonons' own scattering they differed by 39%, with no sign wrong, in the 14 that gave a value. Most of the measurements are of films or were read off figures, and three doubtful ones were left out. Other studies of three of our worst misses, which we looked for only afterwards, differ from those used by up to tenfold and lie nearer to ours, so these figures may overstate our errors up to twofold.", "series": ["The Si–Ta system: Hall coefficients", "Crystals in P6_222 with 6 Si and 3 X in the primitive cell: Hall coefficients"], "doubts": ["Some of these results are doubtful; see the notes after them."], "with_the_phonons'_scattering": {"method": "The linearised Boltzmann equation was solved at 295 K, at each functional's own 0 K lattice and without spin–orbit coupling, with harmonic phonons and their couplings from density-functional perturbation theory. It leaves out thermal expansion, anharmonicity, defects and all other scattering. The mean free path is ρλ over the resistivity, averaged over three axes.", "by_method": {"r²SCAN": {"Hall_coefficient_1e-10_m3_C": {"field along a": -2.6, "field along c": 4.54, "mean": -0.219}, "resistivity_uohm_cm": {"along a": 37.5, "along c": 20.5, "mean": 29.4}, "mean_free_path_nm": 6.76, "cell_lengths_A": [4.777, 4.777, 6.557]}}, "the_resistivity's_lab_check": "This method missed its lab check. At room temperature the main method differed from the measured phonon-limited resistivities of 10 compounds by a factor of 1.6 on average (7 too low). Studies of one compound can differ by 70%. It differed from 16 less certain values, most of which include defects' resistance, by a factor of 1.9 on average (15 too low)."}, "Hall_coefficient_at_295_K_for_assumed_scattering_1e-10_m3_C": {"r²SCAN": {"equal_mean_free_paths": {"field along a": 1.21, "field along c": 5.07, "mean": 2.5}, "equal_relaxation_times": {"field along a": -1.79, "field along c": 3.79, "mean": 0.069}}, "PBEsol": {"equal_mean_free_paths": {"field along a": 1.23, "field along c": 4.72, "mean": 2.4}, "equal_relaxation_times": {"field along a": -1.83, "field along c": 3.77, "mean": 0.04}}, "LAK": {"equal_mean_free_paths": {"field along a": 1.29, "field along c": 4.82, "mean": 2.47}, "equal_relaxation_times": {"field along a": -1.66, "field along c": 3.73, "mean": 0.139}}, "HSE06": {"equal_mean_free_paths": {"field along a": 1.35, "field along c": 4.7, "mean": 2.47}, "equal_relaxation_times": {"field along a": -1.57, "field along c": 3.25, "mean": 0.037}}, "r²SCAN with spin–orbit coupling": {"equal_mean_free_paths": {"field along a": 1.35, "field along c": 2.74, "mean": 1.82}, "equal_relaxation_times": {"field along a": -1.79, "field along c": 2.61, "mean": -0.325}}}, "its_mean_for_equal_paths": {"sign": "All 5 methods with a value have it positive, though they share that assumption.", "range_across_methods_1e-10_m3_C": 0.68, "as_percent_of_their_mean_size": 29.0, "equal_times_give_the_opposite_sign_in": ["r²SCAN with spin–orbit coupling"]}, "by_band_in_r²SCAN_for_equal_paths": {"about": "The bands near the Fermi level, upwards in energy, but for those with next to no part. Two that a screw axis sticks together on a face of the zone count as one.", "bands": [{"percent_of_the_conductivity": 18.3, "part_of_the_mean_Hall_coefficient_1e-10_m3_C": 2.45}, {"percent_of_the_conductivity": 81.7, "part_of_the_mean_Hall_coefficient_1e-10_m3_C": 0.062}, {"percent_of_the_conductivity": 0.0, "part_of_the_mean_Hall_coefficient_1e-10_m3_C": -0.018}]}, "magnetoresistance": {"about": "The rise of the resistivity in a field, in % and to no finer than 0.001, for equal paths. It depends only on the field times the path. A mean is over fields and currents along x, y and z. These values have no lab check.", "transverse_mean": {"r²SCAN": {"100 T nm": 0.64, "1000 T nm": 26.0}, "PBEsol": {"100 T nm": 0.66, "1000 T nm": 26.0}, "LAK": {"100 T nm": 0.69, "1000 T nm": 26.0}, "HSE06": {"100 T nm": 0.69, "1000 T nm": 26.0}, "r²SCAN with spin–orbit coupling": {"100 T nm": 0.69, "1000 T nm": 28.0}}, "longitudinal_mean": {"r²SCAN": {"100 T nm": 0.47, "1000 T nm": 18.0}, "PBEsol": {"100 T nm": 0.47, "1000 T nm": 19.0}, "LAK": {"100 T nm": 0.48, "1000 T nm": 17.0}, "HSE06": {"100 T nm": 0.47, "1000 T nm": 17.0}, "r²SCAN with spin–orbit coupling": {"100 T nm": 0.45, "1000 T nm": 17.0}}, "in_r²SCAN_at_100_T_nm": {"field along x": {"current along x": 0.47, "current along y": 0.68, "current along z": 0.4}, "field along y": {"current along x": 0.68, "current along y": 0.47, "current along z": 0.4}, "field along z": {"current along x": 0.82, "current along y": 0.82, "current along z": 0.47}}}, "Fermi_surface": {"r²SCAN": {"rho_lambda_1e-16_ohm_m2": {"along a": 19.3, "along c": 20.5, "mean": 19.7}, "mean_speed_1e5_m_s": 5.39, "ballistic_conductance_1e15_S_m2": {"(0001)": 0.343, "(10-10)": 0.363, "(11-20)": 0.379, "(10-11)": 0.388}}, "PBEsol": {"rho_lambda_1e-16_ohm_m2": {"along a": 19.4, "along c": 20.1, "mean": 19.6}, "mean_speed_1e5_m_s": 5.01, "ballistic_conductance_1e15_S_m2": {"(0001)": 0.35, "(10-10)": 0.365, "(11-20)": 0.378, "(10-11)": 0.39}}, "LAK": {"rho_lambda_1e-16_ohm_m2": {"along a": 19.0, "along c": 20.7, "mean": 19.5}, "mean_speed_1e5_m_s": 5.59, "ballistic_conductance_1e15_S_m2": {"(0001)": 0.34, "(10-10)": 0.366, "(11-20)": 0.385, "(10-11)": 0.391}}, "HSE06": {"rho_lambda_1e-16_ohm_m2": {"along a": 19.2, "along c": 20.7, "mean": 19.7}, "mean_speed_1e5_m_s": 6.18, "ballistic_conductance_1e15_S_m2": {"(0001)": 0.341, "(10-10)": 0.365, "(11-20)": 0.382, "(10-11)": 0.389}}, "r²SCAN with spin–orbit coupling": {"rho_lambda_1e-16_ohm_m2": {"along a": 19.5, "along c": 21.1, "mean": 20.0}, "mean_speed_1e5_m_s": 5.3, "ballistic_conductance_1e15_S_m2": {"(0001)": 0.332, "(10-10)": 0.358, "(11-20)": 0.371, "(10-11)": 0.383}}}, "at_0_K": {"Hall_coefficient_1e-10_m3_C": {"r²SCAN": {"equal_mean_free_paths": {"field along a": 1.11, "field along c": 5.23, "mean": 2.49}, "equal_relaxation_times": {"field along a": -1.75, "field along c": 3.89, "mean": 0.134}}}, "largest_change_of_a_component_with_finer_meshes_and_sheets_in_r²SCAN": {"equal_mean_free_paths": {"1e-10_m3_C": 0.007, "percent_of_the_largest_component": 0.1}, "equal_relaxation_times": {"1e-10_m3_C": 0.021, "percent_of_the_largest_component": 0.5}}}, "copper_calculated_likewise": {"Hall_coefficient_at_295_K_1e-10_m3_C": {"with_the_phonons'_scattering": {"r²SCAN": -0.399, "PBEsol": -0.389, "RPBE": -0.477}, "equal_mean_free_paths": {"r²SCAN": -0.357, "PBEsol": -0.358, "LAK": -0.35, "HSE06": -0.375}, "equal_relaxation_times": {"r²SCAN": -0.452, "PBEsol": -0.453, "LAK": -0.444, "HSE06": -0.472}}, "transverse_magnetoresistance_at_100_T_nm_percent": {"r²SCAN": 0.027, "PBEsol": 0.027, "LAK": 0.027, "HSE06": 0.028}}, "structure_in_r²SCAN": {"conventional_cell": {"lengths_A": [4.7767, 4.7767, 6.5566], "angles_deg": [90.0, 90.0, 120.0]}, "primitive_vectors_A": [[4.7767, 0.0, 0.0], [-2.3884, 4.1368, 0.0], [0.0, 0.0, 6.5566]], "fractional_sites": [["Ta", 0.0, 0.5, 0.1667], ["Ta", 0.5, 0.5, 0.8333], ["Ta", 0.5, 0.0, 0.5], ["Si", 0.8416, 0.6832, 0.5], ["Si", 0.1584, 0.8416, 0.8333], ["Si", 0.6832, 0.8416, 0.1667], ["Si", 0.1584, 0.3168, 0.5], ["Si", 0.8416, 0.1584, 0.8333], ["Si", 0.3168, 0.1584, 0.1667]]}, "notes_on_the_results": {"doubts": ["The mean Hall coefficient's sign depends on the scattering: r²SCAN's for equal paths is the opposite of that for the phonons' own scattering in r²SCAN, and so may be wrong."]}, "run_times": ["r²SCAN relaxation of the crystal, with a search for lower electronic states, in our DFT code (9 atoms): 90 s on 16 vCPUs (AMD EPYC).", "r²SCAN Fermi sheets at 295 K, with their orbits in a magnetic field, in our DFT code (9 atoms): 50 s on 16 vCPUs (AMD EPYC).", "r²SCAN Fermi sheets at 0 K, with their orbits in a magnetic field, in our DFT code, 2 runs (9 atoms): 14 to 25 s each on 16 vCPUs (AMD EPYC).", "PBEsol Fermi sheets at 295 K, with their orbits in a magnetic field, in our DFT code (9 atoms): 40 s on 16 vCPUs (AMD EPYC).", "LAK Fermi sheets at 295 K, with their orbits in a magnetic field, in our DFT code (9 atoms): 41 s on 16 vCPUs (AMD EPYC).", "HSE06 Fermi sheets at 295 K, with their orbits in a magnetic field, in our DFT code (9 atoms): 67 s on 16 vCPUs (AMD EPYC).", "r²SCAN with spin–orbit coupling Fermi sheets at 295 K, with their orbits in a magnetic field, in our DFT code (9 atoms): 353 s on 16 vCPUs (Intel Xeon).", "r²SCAN phonons and their Hall coefficient, in our DFT code (9 atoms): 1,295 s on 32 vCPUs (AMD EPYC)."]}